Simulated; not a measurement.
{"formula": "KMnIrAs2", "space_group": "I-4m2", "property": "magnetic ground state among collinear orders", "method": {"name": "r²SCAN", "program": "dft", "known_error": "On metals of V to Ni other than oxides and halides in our tests, it told rightly whether a magnet has a net moment or is an antiferromagnet in 82 of 96, made strong magnets' net moments 14% too large on average, and gave moments to 13 of 22 that have no magnetic order. Its competing phases and elements may have used any of our builds. Put on one zero, their energies agreed within 0.13 meV per atom in nine of ten, but about one magnetic run in fifty ended in another state."}, "notes": ["The moments are spins alone, and a site's is that within a sphere whose radius is about 0.4 of its atom's shortest bond.", "The values with spin–orbit coupling rest on a further run, with no atom moved and the spins started along c. All the others leave it out.", "Plain r²SCAN's moments in the antiferromagnetic metals that we tested were about right where the measured ones are large, but 1 to 2 μB too high where those are about 2 μB or less. Plain r²SCAN also gives moments, small or large, to many metals that have no magnetic order."], "caution": "Some of these results are doubtful; see the notes after them.", "structure": {"cell": {"a": 3.896, "c": 14.114}, "sites": [["K", "2a", 0, 0, 0], ["Mn", "2c", 0, 0.5, 0.25], ["Ir", "2d", 0, 0.5, 0.75], ["As", "4e", 0, 0, 0.3562]], "relaxed_in": "r²SCAN", "starting_structure": "a calculated one from the Open Quantum Materials Database"}, "values": {"magnetic_order": "antiferromagnetic", "kind_of_order_is_decided_in_this_method": true, "net_moment_μB_per_formula_unit": 0.0, "site_moments_μB": {"Mn": [3.07, -3.07], "Ir": [0.3, -0.3], "As": [0.14, -0.14]}, "with_spin_orbit": {"sizes_of_spin_moments_μB": {"Mn": 3.07, "Ir": 0.29}}, "without_it_on_the_same_k_points": {"sizes_of_spin_moments_μB": {"Mn": 3.07, "Ir": 0.3}}, "list_of_orders": [{"order": "the ground state's order (spins opposed in none of the Mn–Mn pairs at 3.90 Å and all at 7.58 Å)", "energy_meV_per_magnetic_atom": -7.6}, {"order": "spins opposed in none of the Mn–Mn pairs at 3.90 Å and half at 7.58 Å", "energy_meV_per_magnetic_atom": -4.3}, {"order": "parallel spins", "energy_meV_per_magnetic_atom": 0}, {"order": "spins opposed in 1/4 of the Mn–Mn pairs at 3.90 Å and 3/4 at 7.58 Å", "energy_meV_per_magnetic_atom": 46}, {"order": "spins opposed in all of the Mn–Mn pairs at 3.90 Å and half at 7.58 Å", "energy_meV_per_magnetic_atom": 221}]}, "ground_state": {"method": "r²SCAN", "program": "dft", "energy_above_hull_meV_per_atom": 88}, "notes_on_the_results": {"notes": ["By their coarse meshes of k-points, the list's energies can be several meV off.", "Spins are parallel out to 5.51 Å, and opposed in all of the Mn–Mn pairs at 7.58 Å and in none at 7.79 Å. The spins form alternating (001) layers, 7.1 Å apart.", "This is the lowest state found from seven collinear starts. The list's distances and energies, per Mn, are from rougher runs with fewer k-points, on the structure relaxed from parallel spins. With the full k-points, and relaxed only where that promised a gain, this state lies 5.9 meV per Mn below parallel spins. Relaxing this order promised next to no gain, so its structure is the one to which the parallel start relaxed. The list leaves out further states, from +131 up."]}}